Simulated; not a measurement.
{"formula": "Cu2ZrTeSeS", "space_group": "C2/m", "property": "electric field gradients and quadrupole couplings", "method": {"name": "r²SCAN", "program": "dft", "known_error": "In our tests on 74 crystals, 83 quadrupole couplings of various elements lay typically 10% from the measured ones, and within 25% four times in five, though small ones can be far off."}, "notes": ["The gradients are for atoms at rest. Vzz is the tensor's principal value of largest size. A coupling is the size of eQVzz/h, for the isotope's tabulated quadrupole moment Q (Stone, IAEA, INDC(NDS)-0833, 2021). A site's number counts its element's sites in the structure's order.", "Spin–orbit coupling is left out, which can move the gradients at and beside Te. In our tests it moved some heavy elements' by next to nothing, and Bi's in Bi₂Se₃ by over half.", "The remaining notes are on the crystal's structure and ground state.", "r²SCAN puts Cu's and Ag's filled d levels too high, so such a compound's gap is typically 0.6 to 1.1 eV too narrow, and can close."], "caution": "Some of these results are doubtful; see the notes after them.", "structure": {"cell": {"a": 19.474, "b": 3.951, "c": 7.251, "beta": 99.82}, "sites": [["Cu", "4i", 0.0435, 0, 0.1631], ["Cu", "4i", 0.289, 0, 0.5767], ["Zr", "4i", 0.3622, 0, 0.9545], ["Te", "4i", 0.2511, 0, 0.2196], ["Se", "4i", 0.4162, 0, 0.6553], ["S", "4i", 0.0787, 0, 0.869]], "relaxed_in": "r²SCAN", "starting_structure": "a calculated one from the Open Quantum Materials Database"}, "values": {"sites": {"Cu1": {"Vzz_1e21_V_per_m2": 2.68, "asymmetry": 0.12, "Vzz_axis": "at 13° to its shortest bond (to S)", "isotope": "63Cu", "quadrupole_coupling_size_MHz": 14.3, "highest_NQR_line_MHz": 7.15}, "Cu2": {"Vzz_1e21_V_per_m2": 2.46, "asymmetry": 0.92, "Vzz_axis": "at 81° to its shortest bond (to Se)", "isotope": "63Cu", "quadrupole_coupling_size_MHz": 13.1, "highest_NQR_line_MHz": 7.41}, "Zr": {"Vzz_1e21_V_per_m2": 4.44, "asymmetry": 0.43, "isotope": "91Zr", "quadrupole_coupling_size_MHz": 18.9, "highest_NQR_line_MHz": 5.49}, "Te": {"Vzz_1e21_V_per_m2": -12.1, "asymmetry": 0.34}, "Se": {"Vzz_1e21_V_per_m2": -13.7, "asymmetry": 0.27}, "S": {"Vzz_1e21_V_per_m2": 4.62, "asymmetry": 0.69, "isotope": "33S", "quadrupole_coupling_size_MHz": 7.76, "highest_NQR_line_MHz": 4.17}}}, "ground_state": {"method": "r²SCAN", "program": "dft", "energy_above_hull_meV_per_atom": 33, "magnetic_order": "none"}, "notes_on_the_results": {"notes": ["By Löwdin's projections, Cu1's d orbitals hold 9.73 electrons, and dxy + dx²−y² − (dxz + dyz)/2 − dz² is +0.06, with z along the axis of Vzz; Cu2's d orbitals hold 9.80 electrons, and dxy + dx²−y² − (dxz + dyz)/2 − dz² is +0.05, with z along the axis of Vzz. These counts move charge from anions to cations, so they compare only between sites with like neighbours, and to about 0.03 electron. A positive imbalance makes Vzz more positive, but uneven p orbitals, which aren't counted, often outweigh it.", "Where the asymmetry is near 1, Vzz's sign and axis say little."]}, "run_times": {"this_property": ["r²SCAN single point with electric field gradients (12 atoms, 150 k-points): 34 s on 4 vCPUs (AMD EPYC).", "r²SCAN single point (12 atoms, 150 k-points): 42 s on 4 vCPUs (AMD EPYC).", "Together these used 5.1 vCPU-minutes."]}}